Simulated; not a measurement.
{"material": "amorphous SiO₂/largely crystalline HfO₂ with an oxide layer of 75% Y and 25% Li", "family": "dipole layers between amorphous silica and largely crystalline hafnia", "design": {"dopant": "Li", "codopant": "Y", "share": 75}, "added_cations_1e14_per_cm2": {"Li": 1.81, "Y": 5.44}, "method": "Learned potentials made this structure. NEP89 quenched the two films, and PET-MAD relaxed them, and then, with every mass set to 25 u, melted the middle of the stack at 5000 K, held it at 3200 K for 4.5 ps, cooled it to 1400 K in 9 ps and then to 100 K, and relaxed it. r²SCAN at 500 eV (PAW, Γ point, dipole correction) then relaxed it for up to 12 steps, towards 0.12 eV/Å. Atoms tagged 0 stayed where the potentials put them, and those tagged 2 moved as one body. The undoped stacks' and crystalline oxides' values were calculated beforehand in the DFT code, with the same PAW files. A threshold shift is the vacuum step of a blank, which is the same stack with a layer of HfO₂, less this stack's.", "check_against_measurements": "This method missed its check: for six elements, differences between mean shifts were 0.32 V off, where 0.25 was allowed and predicting no change gives 0.44. That supports a large change's direction, and not its size. The other quantities are unchecked. No measured shift was compared for Li. Measured with Y alone, in other stacks: −0.14 V for 0.1 nm of its oxide, and −0.22 V for 0.7 nm (Zheng et al., IEEE Transactions on Electron Devices, 2022).", "limits": "There is no silicon channel, gate metal or fixed charge, and the layer was put at the interface by hand. The potentials have no explicit long-range electrostatics. PET-MAD's energies favour large dipoles more than r²SCAN's do, so it probably exaggerates differences between layers. The slab's free faces can set its gap. The melt's height is fixed by an assumed volume for each oxide, which the added thickness mostly repeats.", "note": "This is one small glass. Its step scatters from glass to glass by 0.6 to 1.2 V, depending on the layer, so only the mean of many is a prediction. A state's shares are as the DFT code divides it among the atoms, and another division would give other shares.", "zero_of_the_shifts": "The blank only adds HfO₂ to HfO₂, which should shift nothing, yet its vacuum step lies 0.26 ± 0.05 V from that of the stack with no layer, for an unknown cause. So the zero of these shifts is unsure by about that much, and those from the blank were mostly more negative than the measured ones.", "threshold_shift_of_all_cells_V": {"mean": -0.529, "standard_error": 0.073, "cells": 128, "mean_from_the_stack_with_no_layer": -0.265}, "r2SCAN": {"vacuum_step_hafnia_less_silica_eV": -0.724, "slab_gap_eV": 3.738, "highest_filled_state_shares": {"O": 0.93, "Si": 0.05, "Hf": 0.01, "Y": 0.0, "Li": 0.02}, "lowest_empty_state_shares": {"O": 0.45, "Si": 0.06, "Hf": 0.0, "Y": 0.45, "Li": 0.04}, "threshold_shift_V": -1.182, "largest_force_left_eV_per_angstrom": 0.217, "dopants": {"Li": {"effective_coordination_number": 2.4, "oxygen_bond_angstrom": 1.925, "share_of_its_oxygens_on_Si": 1.0, "share_of_its_oxygens_on_Hf": 0.2}, "Y": {"effective_coordination_number": 5.32, "oxygen_bond_angstrom": 2.272, "share_of_its_oxygens_on_Si": 0.52, "share_of_its_oxygens_on_Hf": 0.63}}, "Si_O_Si_bridges": 38, "oxygens_on_one_Si": 20, "O_O_bonds": 0}, "structure_from_the_learned_potentials": {"cell_angstrom": [10.5, 10.5, 29.0], "elements": "O O O O O Si O Si O O O O Si O Si O Si O Si O O O O Si O Si Si Si O Si O O O Si O Si Si O Si Si O O Si O O Si O Si O O O O O O O Si Si O O O O Si O O O O O O Si O O Si O Hf O O O O Hf Hf O O Hf O O Hf O O Hf O Hf O O O O O Hf O Hf O O O O O O O Hf O O O Hf Hf Hf O O Hf O Hf Hf O O O Hf Hf Hf O O O O O O Hf Hf Hf O O Hf O O O O O O Hf O O O O O O O Y Y O Li Y Y Y Li Y O O", "tags": "000101110101011001100000000101101110000000101101110011000101111110111101122221211211221121212222121122221221211221121212221111222112111211111212111111111111111111", "positions_angstrom": [[1.98, 3.914, 8.162], [7.871, 2.614, 8.28], [5.545, 5.747, 6.784], [4.41, 7.577, 9.929], [4.013, 0.08, 6.204], [3.63, 10.44, 12.468], [4.285, 5.128, 10.898], [1.519, 5.317, 11.678], [9.98, 6.447, 5.402], [1.102, 5.061, 15.663], [4.756, 4.007, 8.552], [8.114, 9.774, 16.461], [0.583, 4.335, 8.892], [6.552, 9.222, 10.5], [6.651, 9.057, 16.224], [0.914, 9.46, 9.141], [7.845, 2.907, 6.665], [3.915, 2.483, 10.481], [2.033, 0.042, 9.773], [8.814, 4.104, 6.144], [8.344, 1.584, 5.829], [6.611, 7.559, 8.461], [1.002, 4.284, 5.748], [5.262, 9.753, 6.82], [1.362, 9.98, 6.628], [8.335, 0.04, 6.352], [10.143, 5.045, 6.242], [2.533, 2.322, 11.382], [5.351, 8.254, 6.196], [4.117, 5.023, 15.477], [2.916, 1.444, 12.681], [2.798, 0.661, 8.455], [4.804, 7.268, 12.522], [0.133, 0.863, 15.099], [6.22, 3.449, 10.76], [9.176, 7.733, 6.04], [5.084, 4.227, 6.982], [10.095, 8.07, 7.337], [2.203, 3.553, 6.574], [0.196, 9.522, 7.693], [6.27, 3.27, 6.414], [4.989, 9.603, 8.407], [7.289, 4.691, 11.441], [9.394, 0.018, 7.607], [8.396, 1.469, 10.617], [4.773, 3.849, 10.139], [2.123, 1.965, 6.269], [4.05, 6.704, 11.258], [0.83, 2.309, 14.703], [8.576, 4.096, 10.597], [6.756, 10.362, 6.691], [8.835, 9.25, 5.423], [5.208, 0.235, 12.244], [6.799, 8.352, 14.776], [10.26, 2.956, 9.064], [2.582, 0.539, 6.856], [6.294, 7.138, 6.914], [3.008, 9.953, 10.947], [7.734, 7.048, 6.233], [5.616, 5.724, 15.704], [0.903, 5.668, 13.141], [1.551, 6.178, 14.568], [7.23, 4.514, 13.031], [2.444, 6.622, 11.444], [1.449, 1.402, 10.546], [10.331, 5.324, 7.845], [3.658, 5.039, 17.104], [0.707, 5.15, 10.285], [8.766, 2.758, 9.682], [0.092, 2.409, 17.822], [3.7, 4.014, 6.166], [5.654, 8.446, 9.403], [6.472, 7.982, 17.578], [1.66, 7.203, 22.07], [5.158, 0.52, 23.598], [10.41, 0.833, 21.772], [5.157, 3.327, 23.536], [10.186, 4.87, 17.765], [8.661, 1.953, 22.065], [10.287, 3.53, 16.047], [1.581, 2.156, 19.966], [1.658, 0.52, 23.593], [3.404, 3.467, 19.47], [4.974, 9.92, 19.655], [5.161, 8.58, 23.544], [5.161, 7.204, 22.074], [8.502, 6.968, 13.564], [3.141, 10.118, 17.764], [3.411, 9.869, 23.169], [1.699, 7.426, 19.896], [10.412, 9.871, 23.168], [5.198, 2.273, 19.937], [3.409, 0.834, 21.778], [8.66, 5.768, 23.595], [5.155, 5.766, 23.598], [6.914, 8.612, 21.593], [1.593, 0.867, 18.273], [10.41, 6.086, 21.776], [8.616, 1.079, 17.825], [4.997, 4.727, 19.369], [1.658, 5.767, 23.591], [3.409, 6.087, 21.775], [1.656, 3.327, 23.53], [6.909, 6.088, 21.782], [1.081, 7.644, 15.092], [3.403, 3.357, 21.58], [10.407, 4.616, 23.16], [1.72, 9.956, 19.77], [10.409, 8.607, 21.59], [8.607, 4.109, 15.379], [10.39, 3.616, 19.493], [3.406, 4.617, 23.162], [5.158, 1.953, 22.069], [8.728, 2.227, 19.802], [6.999, 2.428, 17.812], [6.911, 9.87, 23.174], [1.755, 4.651, 19.378], [1.658, 1.952, 22.062], [6.665, 8.811, 19.523], [1.663, 8.578, 23.539], [8.658, 3.329, 23.534], [10.405, 3.358, 21.577], [8.775, 6.271, 18.177], [5.177, 6.206, 17.957], [0.065, 8.732, 19.51], [7.254, 10.486, 18.784], [6.908, 3.361, 21.583], [6.91, 0.838, 21.784], [8.661, 8.579, 23.547], [8.715, 4.812, 19.777], [5.129, 7.357, 19.819], [6.908, 4.618, 23.167], [6.932, 3.659, 19.407], [3.356, 8.767, 19.384], [8.588, 7.738, 19.777], [8.664, 0.521, 23.595], [7.533, 5.606, 14.757], [3.225, 2.192, 17.959], [5.324, 9.979, 16.312], [3.457, 7.561, 17.672], [10.133, 10.42, 18.526], [3.418, 8.611, 21.588], [6.99, 5.31, 18.062], [8.661, 7.206, 22.075], [8.552, 6.67, 16.22], [9.35, 1.513, 15.923], [10.462, 7.568, 17.904], [1.184, 0.101, 16.126], [4.004, 3.642, 14.78], [2.056, 3.764, 11.875], [6.965, 6.198, 11.048], [6.228, 0.951, 10.588], [9.362, 8.366, 15.062], [10.073, 10.41, 13.917], [9.677, 0.904, 12.284], [3.003, 9.08, 15.781], [1.664, 6.109, 17.78], [5.145, 0.961, 18.045], [2.679, 2.575, 14.302], [6.792, 7.897, 12.463], [3.248, 9.595, 13.738], [3.184, 6.233, 14.756]]}, "structure_after_r2SCAN": {"cell_angstrom": [10.5, 10.5, 29.0], "elements": "O O O O O Si O Si O O O O Si O Si O Si O Si O O O O Si O Si Si Si O Si O O O Si O Si Si O Si Si O O Si O O Si O Si O O O O O O O Si Si O O O O Si O O O O O O Si O O Si O Hf O O O O Hf Hf O O Hf O O Hf O O Hf O Hf O O O O O Hf O Hf O O O O O O O Hf O O O Hf Hf Hf O O Hf O Hf Hf O O O Hf Hf Hf O O O O O O Hf Hf Hf O O Hf O O O O O O Hf O O O O O O O Y Y O Li Y Y Y Li Y O O", "tags": "000101110101011001100000000101101110000000101101110011000101111110111101122221211211221121212222121122221221211221121212221111222112111211111212111111111111111111", "positions_angstrom": [[1.98, 3.914, 8.162], [7.871, 2.614, 8.28], [5.545, 5.747, 6.784], [4.341, 7.494, 9.827], [4.013, 0.08, 6.204], [3.568, 10.354, 12.432], [4.269, 5.069, 10.891], [1.455, 5.249, 11.613], [9.98, 6.447, 5.402], [0.797, 4.512, 15.441], [4.756, 4.007, 8.552], [7.773, 9.176, 16.115], [0.583, 4.335, 8.892], [6.469, 9.155, 10.525], [6.331, 8.402, 16.014], [0.914, 9.46, 9.141], [7.845, 2.907, 6.665], [3.886, 2.416, 10.465], [2.037, 0.016, 9.751], [8.814, 4.104, 6.144], [8.344, 1.584, 5.829], [6.611, 7.559, 8.461], [1.002, 4.284, 5.748], [5.262, 9.753, 6.82], [1.362, 9.98, 6.628], [8.335, 0.04, 6.352], [10.143, 5.045, 6.242], [2.488, 2.253, 11.348], [5.351, 8.254, 6.196], [3.865, 4.298, 15.369], [2.828, 1.34, 12.62], [2.798, 0.661, 8.455], [4.779, 7.256, 12.403], [-0.277, 0.4, 14.822], [6.204, 3.367, 10.657], [9.176, 7.733, 6.04], [5.084, 4.227, 6.982], [10.095, 8.07, 7.337], [2.203, 3.553, 6.574], [0.196, 9.522, 7.693], [6.27, 3.27, 6.414], [4.989, 9.603, 8.407], [7.231, 4.615, 11.326], [9.394, 0.018, 7.607], [8.392, 1.355, 10.546], [4.731, 3.785, 10.122], [2.123, 1.965, 6.269], [3.993, 6.652, 11.19], [0.467, 1.823, 14.465], [8.577, 3.978, 10.648], [6.756, 10.362, 6.691], [8.835, 9.25, 5.423], [5.145, 0.179, 12.292], [6.199, 7.479, 14.698], [10.26, 2.956, 9.064], [2.582, 0.539, 6.856], [6.294, 7.138, 6.914], [3.033, 9.901, 10.878], [7.734, 7.048, 6.233], [5.3, 5.076, 15.646], [0.667, 5.484, 12.995], [1.401, 5.622, 14.436], [6.954, 4.495, 12.892], [2.4, 6.547, 11.464], [1.405, 1.343, 10.506], [10.331, 5.324, 7.845], [3.269, 4.457, 16.947], [0.649, 5.19, 10.233], [8.772, 2.686, 9.674], [-0.3, 1.868, 17.538], [3.7, 4.014, 6.166], [5.601, 8.404, 9.392], [6.136, 7.409, 17.396], [1.284, 6.61, 21.789], [4.781, -0.073, 23.316], [10.033, 0.241, 21.49], [4.78, 2.734, 23.254], [9.86, 4.36, 17.54], [8.284, 1.36, 21.784], [9.879, 3.064, 15.799], [1.2, 1.585, 19.677], [1.281, -0.072, 23.312], [3.036, 2.906, 19.182], [4.604, 9.373, 19.371], [4.785, 7.987, 23.262], [4.784, 6.611, 21.793], [8.413, 6.826, 13.616], [2.773, 9.578, 17.468], [3.034, 9.276, 22.888], [1.328, 6.874, 19.607], [10.035, 9.278, 22.886], [4.823, 1.694, 19.649], [3.033, 0.242, 21.496], [8.284, 5.175, 23.314], [4.778, 5.174, 23.316], [6.537, 8.019, 21.311], [1.202, 0.316, 17.97], [10.033, 5.494, 21.494], [8.231, 0.56, 17.538], [4.649, 4.151, 19.154], [1.282, 5.174, 23.31], [3.033, 5.494, 21.494], [1.28, 2.734, 23.249], [6.532, 5.495, 21.501], [1.136, 7.076, 15.115], [3.026, 2.764, 21.299], [10.03, 4.023, 22.878], [1.358, 9.414, 19.471], [10.033, 8.014, 21.308], [8.269, 3.812, 15.183], [10.054, 3.048, 19.228], [3.029, 4.024, 22.88], [4.782, 1.36, 21.787], [8.345, 1.652, 19.51], [6.624, 1.897, 17.533], [6.534, 9.277, 22.892], [1.395, 4.095, 19.14], [1.282, 1.359, 21.78], [6.29, 8.284, 19.275], [1.286, 7.985, 23.258], [8.282, 2.736, 23.253], [10.028, 2.765, 21.296], [8.431, 5.716, 18.026], [4.826, 5.63, 17.762], [-0.299, 8.22, 19.247], [6.882, 9.922, 18.453], [6.531, 2.768, 21.301], [6.533, 0.245, 21.502], [8.285, 7.986, 23.266], [8.385, 4.23, 19.572], [4.774, 6.808, 19.59], [6.531, 4.025, 22.885], [6.579, 3.087, 19.159], [2.995, 8.22, 19.122], [8.244, 7.192, 19.534], [8.288, -0.072, 23.313], [7.191, 5.418, 14.67], [2.833, 1.629, 17.674], [5.042, 9.389, 16.085], [3.181, 7.012, 17.439], [9.73, 9.889, 18.271], [3.042, 8.018, 21.306], [6.669, 4.778, 17.898], [8.284, 6.614, 21.794], [8.257, 6.297, 16.141], [8.916, 1.058, 15.615], [10.139, 7.114, 17.603], [0.663, -0.462, 15.88], [3.843, 2.844, 14.836], [2.013, 3.709, 11.763], [6.994, 6.123, 10.887], [6.188, 0.87, 10.652], [9.451, 7.918, 15.202], [9.734, 9.937, 13.629], [9.594, 0.494, 12.003], [2.929, 8.57, 15.548], [1.327, 5.608, 17.563], [4.787, 0.419, 17.759], [2.383, 1.947, 14.373], [6.831, 7.712, 12.401], [3.055, 9.468, 13.626], [3.01, 5.401, 14.427]]}, "run_times": ["melt and quench of 2 cells with the learned potential PET-MAD, 64 runs (162 atoms): 1,920 to 5,790 s each on 4 vCPUs (AMD EPYC, Intel Xeon).", "r²SCAN relaxation, 128 runs (162 atoms): 92 to 1,271 s each on 16 vCPUs (AMD EPYC, Intel Xeon).", "HSE06 single point, 4 runs (162 atoms): 438 to 804 s each on 16 vCPUs (AMD EPYC, Intel Xeon)."]}